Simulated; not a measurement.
{"formula": "Ba2LuNpO6", "space_group": "Fm-3m", "property": "magnetic ground state among collinear orders", "method": {"name": "r²SCAN", "program": "dft", "known_error": "On compounds of Ce, Yb and the actinides in our tests, it told rightly whether a magnet has a net moment or is an antiferromagnet in 29 of 41, and gave moments to 30 of 43 that have no magnetic order."}, "notes": ["The moments are spins alone, and a site's is that within a sphere whose radius is about 0.4 of its atom's shortest bond.", "The values with spin–orbit coupling rest on a further run, with no atom moved and the spins started along c. All the others leave it out. A small change in an actinide's spin doesn't show that the coupling matters little.", "A partly filled 5f shell has several states in r²SCAN, and a calculation can end in one that is up to 0.1 eV per atom above the lowest, with another gap and another ranking of the magnetic orders.", "The moments on neptunium are the spins alone, without the orbital moment, which opposes the spin and is usually as large or larger. The real moments on neptunium, and their order, may be quite different, or they may vanish.", "r²SCAN puts the filled 5f levels of neptunium too high and the empty ones too low, so the real gap may be much wider than r²SCAN's, as it was by 1.5 to 2 eV in our tests of three dioxides.", "With spin–orbit coupling a gap in r²SCAN is usually too narrow, so it needn't be nearer the real one than the gap without."], "caution": "Some of these results are doubtful; see the notes after them.", "structure": {"cell": {"a": 8.643}, "sites": [["Ba", "8c", 0.25, 0.25, 0.25], ["Lu", "4a", 0, 0, 0], ["Np", "4b", 0.5, 0.5, 0.5], ["O", "24e", 0.2531, 0, 0]], "relaxed_in": "r²SCAN", "starting_structure": "a guess, made by putting other elements into another crystal's structure, and relaxing or resizing it with learned potentials"}, "values": {"magnetic_order": "antiferromagnetic", "kind_of_order_is_decided_in_this_method": true, "net_moment_μB_per_formula_unit": 0.0, "site_moments_μB": {"Np": [1.81, -1.81], "O": [0.03, -0.03]}, "with_spin_orbit": {"sizes_of_spin_moments_μB": {"Np": 1.68}}, "without_it_on_the_same_k_points": {"sizes_of_spin_moments_μB": {"Np": 1.81}}, "list_of_orders_from_another_structure_or_filling": [{"order": "the ground state's order (spins opposed in half of the Np–Np pairs at 6.11 Å)", "energy_meV_per_magnetic_atom": -394}, {"order": "spins opposed in 2/3 of the Np–Np pairs at 6.11 Å", "energy_meV_per_magnetic_atom": -58}, {"order": "parallel spins", "energy_meV_per_magnetic_atom": 0}, {"order": "no moments", "energy_meV_per_magnetic_atom": 90}]}, "ground_state": {"method": "r²SCAN", "program": "dft", "energy_above_hull_meV_per_atom": 0}, "notes_on_the_results": {"notes": ["By their coarse meshes of k-points, the list's energies can be several meV off.", "Spins are opposed in half of the Np–Np pairs at 6.11 Å and in all at 8.64 Å. The spins form alternating (111) layers, 5.0 Å apart. With its spins parallel, the net moment is 2.00 μB per formula unit, which counts the spin outside the spheres too.", "This is the lowest state found from eight collinear starts. The list's distances and energies, per Np, are from rougher runs with fewer k-points, on the structure to which parallel spins first relaxed. With the two compared states relaxed and with the full k-points, this state lies 1.4 meV per Np below parallel spins. In the list, the states at −58 and 0 are metals.", "The starting structure's symmetry leaves electrons in a partly filled degenerate level, which this order's lower symmetry splits. Parallel spins weren't found with the same distortion, so the small difference between the two may hold more than a coupling of the spins.", "Spin–orbit coupling, which the search of orders leaves out, splits an f shell's levels by itself, so the real crystal may gain nothing by distorting.", "In its magnetic order, a distortion strains the crystal by up to 0.4% and shifts atoms by up to 0.02 Å, which is averaged out in the structure that is given.", "The list is from before parallel spins gained 398 meV per Np, so its differences hold much of that gain, and aren't couplings of the spins."]}}